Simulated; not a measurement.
{"formula": "Ba3GeS5", "space_group": "Pnma", "property": "an insulator's optical gap, which is its quasiparticle gap less the exciton's binding", "method": {"name": "G₀W₀ with the Bethe–Salpeter equation, starting from the crystal as relaxed in r²SCAN+rVV10", "program": "dft", "as_run": ["Optical gap by G₀W₀ and the Bethe–Salpeter equation, in the DFT code, from r²SCAN's states on its structure from r²SCAN+rVV10. Spin–orbit coupling, phonons and the ions' screening are left out."], "in_general": "The lowest singlet exciton's binding energy is taken off G₀W₀'s gap from r²SCAN, which copper can make 1 eV too low. Spin–orbit coupling, phonons and the ions' screening are left out. The result missed 45 measured optical gaps above 3 eV by 0.4 eV on average, against HSE06's 0.8. It was 0.3 eV too high in d⁰ and f⁰ oxides under 5 eV, probably partly because our basis is incomplete, and averaged 0.3 too low above 5 eV. The DFT code calculates the quasiparticle levels and solves the equation. Our own scripts extrapolate both in k-points and basis, subtract the binding from the gap, and use the Wannier–Mott formula for an exciton that is too wide."}, "notes": ["Optical gap by G₀W₀ and the Bethe–Salpeter equation, in the DFT code, from r²SCAN's states on its structure from r²SCAN+rVV10. Spin–orbit coupling, phonons and the ions' screening are left out."], "structure": {"cell": {"a": 12.001, "b": 9.564, "c": 8.599}, "sites": [["Ba", "4c", 0.0203, 0.25, 0.1128], ["Ba", "8d", 0.182, 0.0179, 0.5761], ["Ge", "4c", 0.4008, 0.25, 0.8054], ["S", "4c", 0.2188, 0.25, 0.8493], ["S", "4c", 0.2657, 0.25, 0.3182], ["S", "4c", 0.4988, 0.25, 0.0201], ["S", "8d", 0.0557, 0.5593, 0.1801]], "relaxed_in": "r²SCAN+rVV10", "starting_structure": "a measured one from the Crystallography Open Database"}, "values": {"optical_gap_by_G₀W₀_and_the_Bethe–Salpeter_equation_in_eV": null, "energy_of_the_lowest_direct_exciton_by_G₀W₀_and_the_Bethe–Salpeter_equation_in_eV": null, "excess_of_the_least_direct_gap_over_the_band_gap_by_G₀W₀_before_the_exciton_in_eV": 0.09, "binding_energy_of_the_exciton_that_the_optical_gap_counts_in_eV": null, "band_gap_by_G₀W₀_before_the_exciton_in_eV": 3.82, "is_found_to_have_a_dark_or_weak_lowest_exciton_with_no_bright_line_within_0.4_eV_(counted_as_no_if_its_brightness_isn't_calculated)": null}, "notes_on_the_results": {"notes": ["Band gap by G₀W₀: 3.82 eV, indirect, from Γ to the zone-boundary point k = (0, 0, 0.5). The least direct gap is 3.91 eV, at a point near k = (0, 0, 0.33). Here k is in the reciprocal axes of the conventional cell.", "The exciton has no binding energy to count, so there is no optical gap. The exciton is too wide for the k-meshes, of which the finest binds it by 0.33 eV. The Wannier–Mott model gives 0.74 eV, which is too tightly bound for that model to stand in."]}, "run_times": {"this_calculation": ["G₀W₀@r²SCAN quasiparticle energies with their ground state, 3 runs (36 atoms): from 20 s (1 k-point, 2,389 bands, 100 eV screening cutoff) to 77 s (4 k-points, 2,389 bands, 100 eV screening cutoff) on 16 vCPUs (AMD EPYC), summing to 2.3 min.", "G₀W₀@r²SCAN quasiparticle energies with their ground state, 3 runs (36 atoms): from 1.9 min (1 k-point, 4,898 bands, 165 eV screening cutoff) to 4.6 min (1 k-point, 9,544 bands, 260 eV screening cutoff) on 60 vCPUs (AMD EPYC), summing to 8.9 min.", "r²SCAN+rVV10 single point with band energies (36 atoms, 12 k-points, bands at 1 k-point): 9 s on 16 vCPUs (AMD EPYC).", "r²SCAN single point, 2 runs (36 atoms): 38 s (12 k-points) and 39 s (54 k-points) on 4 vCPUs (Intel Xeon).", "r²SCAN single point with band energies, 3 runs (36 atoms, 12 k-points): from 29 s (bands at 7 k-points) to 73 s (bands at 15 k-points) on 4 vCPUs, summing to 2.8 min.", "r²SCAN single point with band energies, 3 runs (36 atoms, 54 k-points): from 13 s (bands at 1 k-point) to 46 s (bands at 8 k-points) on 16 vCPUs (AMD EPYC), summing to 94 s.", "r²SCAN DFPT permittivity and Born charges with their ground state (36 atoms, 24 k-points, 96-point k-mesh for the field's response in a reduced basis): 9.1 min on 16 vCPUs (AMD EPYC).", "BSE@r²SCAN singlet and triplet excitons with their ground state and RPA screening, 4 runs (36 atoms, 44 valence and 12 conduction bands, 793 empty bands in the screening, 50 eV screening cutoff): from 3.2 min (8 k-points) to 13 min (24 k-points) on 16 vCPUs (AMD EPYC), summing to 29 min.", "Together these used 20 vCPU-hours."]}}